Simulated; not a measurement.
{"formula": "CsLaSn2Br8", "space_group": "P-1", "property": "electric field gradients and quadrupole couplings", "method": {"name": "r²SCAN+rVV10", "program": "dft", "known_error": "In our tests on 74 crystals, 83 quadrupole couplings of various elements lay typically 10% from the measured ones, and within 25% four times in five, though small ones can be far off."}, "notes": ["The gradients are for atoms at rest. Vzz is the tensor's principal value of largest size. A coupling is the size of eQVzz/h, for the isotope's tabulated quadrupole moment Q (Stone, IAEA, INDC(NDS)-0833, 2021). A site's number counts its element's sites in the structure's order.", "Spin–orbit coupling is left out, which can move the gradients at and beside Sn. In our tests it moved some heavy elements' by next to nothing, and Bi's in Bi₂Se₃ by over half.", "The remaining notes are on the crystal's structure and ground state.", "The gap of a halide in r²SCAN+rVV10 is typically 25 to 35% too narrow, by our tests."], "caution": "Some of these results are doubtful; see the notes after them.", "values": {"sites": {"Cs": {"Vzz_1e21_V_per_m2": -8.29, "asymmetry": 0.9, "isotope": "133Cs", "quadrupole_coupling_size_MHz": 0.687, "highest_NQR_line_MHz": 0.134}, "La": {"Vzz_1e21_V_per_m2": 6.07, "asymmetry": 0.16, "isotope": "139La", "quadrupole_coupling_size_MHz": 30.2, "highest_NQR_line_MHz": 6.47}, "Sn": {"Vzz_1e21_V_per_m2": -13.1, "asymmetry": 0.28}, "Br1": {"Vzz_1e21_V_per_m2": 21.4, "asymmetry": 0.67, "Vzz_axis": "towards a neighbouring Sn", "isotope": "79Br", "quadrupole_coupling_size_MHz": 160, "highest_NQR_line_MHz": 85.5}, "Br2": {"Vzz_1e21_V_per_m2": 14.3, "asymmetry": 0.34, "Vzz_axis": "at 29° to its shortest bond (to La)", "isotope": "79Br", "quadrupole_coupling_size_MHz": 107, "highest_NQR_line_MHz": 54.3}, "Br3": {"Vzz_1e21_V_per_m2": 16.6, "asymmetry": 0.52, "Vzz_axis": "at 33° to its shortest bond (to La)", "isotope": "79Br", "quadrupole_coupling_size_MHz": 124, "highest_NQR_line_MHz": 64.7}, "Br4": {"Vzz_1e21_V_per_m2": 25.1, "asymmetry": 0.06, "Vzz_axis": "towards a neighbouring Sn", "isotope": "79Br", "quadrupole_coupling_size_MHz": 188, "highest_NQR_line_MHz": 93.9}}}, "structure": {"cell": {"a": 6.657, "b": 6.994, "c": 9.921, "alpha": 80.26, "beta": 82.95, "gamma": 89.51}, "sites": [["Cs", "1a", 0, 0, 0], ["La", "1b", 0, 0, 0.5], ["Sn", "2i", 0.5082, 0.521, 0.2422], ["Br", "2i", 0.2548, 0.3593, 0.4785], ["Br", "2i", 0.272, 0.8771, 0.2793], ["Br", "2i", 0.2616, 0.8405, 0.7076], ["Br", "2i", 0.2344, 0.4368, 0.0847]], "relaxed_in": "r²SCAN+rVV10", "starting_structure": "a calculated one from the Alexandria database"}, "ground_state": {"method": "r²SCAN+rVV10", "program": "dft", "energy_above_hull_meV_per_atom": 99, "magnetic_order": "none"}, "notes_on_the_results": {"notes": ["By Löwdin's projections, Br1's p orbital along the axis of Vzz holds 1.64 electrons, and the two across it 1.87 each on average; Br3's p orbital along the axis of Vzz holds 1.68 electrons, and the two across it 1.85 each on average; Br4's p orbital along the axis of Vzz holds 1.61 electrons, and the two across it 1.88 each on average. These counts move charge from anions to cations, so they compare only between sites with like neighbours, and to about 0.03 electron. In our tests such counts followed large changes of a gradient, but not always those of about 10%.", "Where the asymmetry is near 1, Vzz's sign and axis say little.", "The remaining notes are on the crystal's structure and ground state.", "The crystal's relaxation moved far from the starting structure."]}, "run_times": {"this_property": ["r²SCAN+rVV10 single point with electric field gradients (12 atoms, 96 k-points): 15 s on 16 vCPUs (Intel Xeon).", "r²SCAN+rVV10 single point (12 atoms, 96 k-points): 19 s on 16 vCPUs (Intel Xeon).", "Together these used 9.1 vCPU-minutes."]}}